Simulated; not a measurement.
{"formula": "CaSnF6", "space_group": "Fm-3m", "property": "surface energy and band edges", "of": {"face": "(1 1 0)", "termination": "2 F, with CaSnF2 at 1.39 Å beneath it as cut"}, "method": {"name": "r²SCAN on a slab, with HSE06 for the band edges that are marked so", "program": "dft", "known_error": "In our tests on ten faces, ionisation energies were on average 0.4 eV off in HSE06 and 0.8 in r²SCAN, and up to 1.1 and 1.7 too low (MgO), and seven faces' affinities 0.3 and 0.4 eV off on average, and up to 0.9 and 1.2; the surface energy is untested."}, "notes": ["The band edges are the crystal's own, and leave out the face's states in the gap.", "The cut parts a slightly buckled plane of atoms, and a face that ends in the whole plane can have very different values.", "The cut breaks 8.0 Ca–F (2.25 Å) bonds per nm², for the two new faces together.", "The slab is bare and stoichiometric. A learned potential (PET-OMat) chose its cut and starting positions, from which r²SCAN relaxed it, with its middle held. A reconstruction may have been missed.", "The values leave out spin–orbit coupling.", "The remaining notes are on the crystal's structure and ground state.", "The gap of a halide in r²SCAN is typically 25 to 35% too narrow, by our tests."], "caution": "Some of these results are doubtful; see the notes after them.", "structure": {"cell": {"a": 8.427}, "sites": [["Ca", "4a", 0, 0, 0], ["Sn", "4b", 0.5, 0.5, 0.5], ["F", "24e", 0.2664, 0, 0]], "relaxed_in": "r²SCAN", "starting_structure": "a calculated one from the Materials Project", "slab": {"atoms": 48, "thickness_A": 17.9, "surface_cell": {"a": 5.96, "b": 8.43, "gamma": 90.0}}}, "values": {"surface_energy_J_per_m2": 0.63, "ionisation_energy_eV": 10.43, "electron_affinity_eV": 3.76, "ionisation_energy_hse06_eV": 11.59, "electron_affinity_hse06_eV": 3.5, "gap_at_face_eV": 4.94, "filled_surface_states_above_valence_top_eV": 1.73, "tensile_surface_stress_averaged_over_directions_N_per_m": 0.1, "outer_atoms_move_out_from_slab_middle_A": {"F": -0.05}}, "ground_state": {"method": "r²SCAN", "program": "dft", "energy_above_hull_meV_per_atom": 0, "magnetic_order": "none"}, "notes_on_the_results": {"notes": ["The gap is wider than any in our tests, so the band edges may be off by more than in those.", "The surface stress isn't converged with thickness: a thinner slab gives 0.4 N/m."]}, "run_times": {"this_property": ["The learned potential PET-OMat, first guess at the structure, which DFT may not use (8 atoms): 8 s on 4 vCPUs (Intel Xeon).", "The learned potential PET-OMat, screening and relaxations of candidate slabs, 3 runs (at most 128 atoms): from 79 s (1 face) to 5.2 min (7 faces) on 16 vCPUs (AMD EPYC), summing to 8.7 min.", "r²SCAN relaxation in a fixed cell (24 atoms, 9 k-points, cell with vacuum, 4 steps): 23 s on 4 vCPUs (AMD EPYC).", "r²SCAN relaxation in a fixed cell, 5 runs (cell with vacuum): from 15 s (40 atoms, 9 k-points, 5 steps) to 79 s (72 atoms, 4 k-points, 12 steps) on 16 vCPUs (AMD EPYC), summing to 2.9 min.", "r²SCAN single point, 8 runs: from 10 s (8 atoms, 96 k-points) to 48 s (40 atoms, 16 k-points, cell with vacuum) on 4 vCPUs (AMD EPYC), summing to 3.2 min.", "r²SCAN single point, 3 runs (cell with vacuum): from 18 s (48 atoms, 12 k-points) to 35 s (72 atoms, 9 k-points) on 16 vCPUs (AMD EPYC), summing to 72 s.", "r²SCAN single point with band energies, 3 runs (cell with vacuum): from 40 s (40 atoms, 16 k-points, bands at 17 k-points) to 60 s (72 atoms, 9 k-points, bands at 15 k-points) on 16 vCPUs (AMD EPYC), summing to 2.4 min.", "r²SCAN single point with band energies (8 atoms, 4×4×4 k-mesh, bands at 1 k-point): 6 s on 4 vCPUs (AMD EPYC).", "HSE06 single point (8 atoms, 4×4×4 k-mesh): 9 s on 16 vCPUs (AMD EPYC).", "HSE06 single point, 2 runs (cell with vacuum): 2.1 min (24 atoms, 9 k-points) and 4.8 min (32 atoms, 6 k-points) on 16 vCPUs (AMD EPYC).", "Together these used 6.2 vCPU-hours.", "These runs were for 3 cuts of its faces together."]}}